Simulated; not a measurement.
{"formula": "BaAuSi", "space_group": "P-6m2", "property": "optical response and colour of a metal", "method": {"name": "r²SCAN", "program": "dft", "known_error": "In our tests on 21 metals, its reflectance near 633 nm missed the measured one by 4 percentage points in the median, but by 19 to 28 in copper, TiN and AuAl₂, and in an earlier test by 38 in VN."}, "notes": ["The spectrum is that of independent particles, without local fields or spin–orbit coupling. The free electrons' damping isn't calculated, but taken as 0.1 eV. The transitions between bands are smeared by 0.1 eV, and their lifetimes, which would smooth peaks and dips, are left out.", "r²SCAN puts the filled d bands of Au too high, so any transitions from them begin too low, in a true metal by some tenths of an eV.", "The lowest plasmon is taken as the first energy at which ε₁ rises through zero with an ε₂ under 2, or under 5 if that zero is sharp. The strongest peak of energy loss can lie far higher."], "caution": "The crystal's structure or ground state is in some doubt; see the notes after the results.", "values": {"unscreened_plasma_energy_of_free_electrons_eV": 4.45, "least_unscreened_plasma_energy_over_polarisations_eV": 1.35, "polarisation_of_plasmon_and_onset": "across c", "lowest_plasmon_eV": 3.0, "interband_onset_eV": 0.35, "width_of_clear_window_above_plasmon_eV": 0.0, "reflectance_percent": {"450 nm": 47, "550 nm": 63, "633 nm": 57, "650 nm": 56}, "permittivity_at_633_nm": {"ε1": -5.6, "ε2": 12}, "dip_in_reflectance": {"wavelength_nm": 400, "reflectance_percent": 15}, "interband_ε2": {"0.5 eV": 2.2, "0.75 eV": 4.6, "1 eV": 19, "1.25 eV": 27, "1.5 eV": 24, "2 eV": 12, "3 eV": 2.7, "5 eV": 6.9}, "plasmonic_quality_−ε1/ε2_at_633_nm": 0.46, "colour_CIELAB": {"L*": 82, "a*": -9, "b*": 14, "C*": 16}, "sunlight_absorbed_by_an_opaque_piece_percent": 45, "daylight_through_a_10_nm_film_percent": 38, "width_of_hyperbolic_range_eV": 0.42, "absorption_of_a_small_sphere_in_water_um2_per_um3": {"400 to 700 nm": 34, "700 to 1350 nm": 5.1}, "mean_interband_ε2_from_800_to_2500_nm": 17}, "structure": {"cell": {"a": 4.332, "c": 5.023}, "sites": [["Ba", "1a", 0, 0, 0], ["Au", "1d", "1/3", "2/3", 0.5], ["Si", "1f", "2/3", "1/3", 0.5]], "relaxed_in": "r²SCAN", "starting_structure": "a calculated one from the Materials Project"}, "ground_state": {"method": "r²SCAN", "program": "dft", "energy_above_hull_meV_per_atom": 48, "magnetic_order": "none"}, "notes_on_the_results": {"notes": ["A reflectance is a flat surface's at normal incidence, and the colour is that of its mirror reflection in daylight. They and ε are means over polarisations. The film is free-standing, and the sunlight is AM1.5G. The sphere is far smaller than the wavelength, and a value for a range is a mean over photon energy. The dip is the lowest clear local minimum from 390 to 750 nm, and its place is only rough.", "The crystal is so anisotropic that the film is calculated from the whole tensor of ε, and not from its mean. The film's value is the daylight that passes through flat grains which are much wider than the wavelength, averaged over all their orientations, for unpolarised light that falls face on. A single crystal 10 nm thick would pass 34 to 41%, depending on its orientation. A film whose grains are far smaller than its thickness would pass 38%, by Bruggeman's effective medium. We haven't tested either model of the grains against a measured film, and grains of a size between them can give a value outside both.", "The free electrons' plasma energy is 4.45 eV (5.4 across c and 1.4 along c). The plasmon is given for light polarised across c, where the crystal conducts best. That polarisation's ε₁ first rises through zero at 0.91 eV, but with an ε₂ of 17 that is too damped to count as a plasmon. The lowest zero that is sharp, or has little loss, is the plasmon at 3.00 eV. By axis, the lowest plasmons are: 3.00 eV (a zero at 0.91 eV is too damped) across c and none under 8 eV (a zero at 0.33 eV is too damped) along c.", "Up to 8 eV, the mean ε₂ of the transitions between bands has local peaks of 27 at 1.3 eV, 5.7 at 3.4 eV and 8.5 at 5.3 eV. For light polarised across c, the ε₂ of the transitions between bands first reaches 1 at 0.35 eV. It is over 1 at the plasmon, so no clear window, in which it would stay under 1, opens there.", "At 633 nm, by axis, ε is −13 + 14i across c and 8.2 + 8.0i along c. Depending on the polarisation, it reflects 69% across c and 33% along c, a contrast of 36 points.", "Between 0.5 and 5 eV, a small sphere of it in water absorbs with its most prominent peak at 2.74 eV, where its cross-section for each volume is 81 μm² per μm³ and ε is −3.2 + 2.7i for the polarisation that absorbs most. The sphere's plasmon needs ε₁ near −3.5 and a small ε₂.", "From 0.38 eV to 0.80 eV the crystal is hyperbolic: ε₁ is negative for one polarisation and positive for another, and in both larger in size than ε₂. The loss matters least at 0.48 eV, where ε is −94 + 27i across c and 8.9 + 2.5i along c. Its lower end is set by the positive ε₁, and just beyond it ε is 3.3 + 3.7i along c. Its upper end is set by the negative ε₁, and just beyond it ε is −12 + 13i across c.", "The remaining notes are on the crystal's structure and ground state.", "Another structure of this formula, one from Alexandria in space group P2_13, lies 35 meV per atom below the crystal."]}, "run_times": {"this_property": ["r²SCAN single point with independent-particle optics (3 atoms, 900 k-points, 46 bands, k·p interpolation between the k-points): 31 s on 4 vCPUs (Intel Xeon 6975P-C)."]}}